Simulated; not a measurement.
{"formula": "Sr3La(CN2)2F5", "space_group": "Cm", "property": "barrier to an ion's migration", "of": {"ion": "F", "charge": -1, "mechanism": "vacancy", "path": "the easiest"}, "method": {"name": "r²SCAN in a supercell, on paths from nudged elastic bands in the learned potential PET-MAD", "program": "The DFT code, with UPET 0.3.1 and ASE 3.30 for the paths", "known_error": "For halide vacancies in seven simple salts in our tests, plain r²SCAN missed measured barriers by about 0.15 eV on average, and made the fluorides' too low."}, "notes": ["The barrier is the least energy, above the lowest form of one isolated vacancy, at which the hops that were found join into an endless path. The energy to make the vacancy, its binding to other defects, and zero-point motion are left out.", "The supercell has 75 atoms and repeats every 10.4 Å, with the crystal's lattice held. The vacancy is made by removing F⁻, against a uniform background charge, so no polaron goes with it.", "The potential's own figures and the size corrections come from structures that the learned potential PET-MAD relaxed and DFT didn't. The potential was trained on r²SCAN, and has no notion of charge.", "Each energy has its own size correction, for the strain between the defect and its periodic copies, which the potential finds in a cell of 300 atoms.", "An element's sites are numbered in the order in which the structure lists them.", "The search follows a limited number of forms and hops, and can miss a lower path.", "Fixed settings of the search for hops, unless a run says otherwise: BFGS relaxes the defect's forms to 0.015 eV/Å or for 150 steps, whichever comes first. Each hop is first relaxed halfway along, in up to 5 of the roomiest ways past the atoms in between. Only hops that may bear on a barrier, and a few more, get a band, by one of those ways. Another way gets one only if its middle lies below that band's top, so a lower way can be missed. A band starts with 5 to 9 images between its ends, and has springs of 1 eV/Å² and the improved tangent. FIRE moves it to 0.3 eV/Å or for 25 steps, and then, with its top image climbing and looser limits for the others, to 0.04 eV/Å or for 80 steps. A band that passes a resting place is split there. A top image that hasn't settled is then moved on its own, by BFGS. A hop is given up if its ends relax to other places, if over 0.12 eV/Å is left on its top image, or if an atom jumps over 2.2 Å between images. In a larger cell BFGS relaxes each form and saddle to 0.01 eV/Å or for 110 steps, with a saddle kept from moving along its unstable mode, or along its band if none is found. It counts as lost there if its fastest atom's distance to one of its 4 nearest neighbours changes by over 0.3 Å. Any band still running 120 minutes into the search is stopped, and so is any relaxation at 180 minutes.", "Fixed settings of the denser bands in PET-MAD: up to 12 hops that still have no saddle, and may decide the easiest path or the barrier that was asked for, get such bands from two starts, and keep the lower. Those have 7 to 35 images between their ends, whatever number the run has set, and springs of 5 eV/Å². FIRE moves them whole for up to 250 steps, and only then do their top images climb, by BFGS. They are given up 220 minutes into the search, and in this potential the search's other two limits on time are 180 minutes longer than usual.", "Fixed settings of DFT's correction of a hop: it takes up to 10 quasi-Newton steps, which start from the potential's force constants and move no atom over 0.2 Å. They end once the next is predicted to change the energy by under 0.02 eV, or 0.06 after the last that is allowed, and that change is added. A saddle whose first forces reach 0.15 eV/Å (rms) is also tested by a step off it, if any step is left.", "The remaining notes are on the crystal's structure and ground state.", "The gap in r²SCAN is typically 20 to 30% too narrow, by our tests."], "structure": {"cell": {"a": 6.573, "b": 11.541, "c": 6.548, "beta": 119.81}, "sites": [["Sr", "2a", 0, 0, 0], ["Sr", "4b", 0.1735, 0.3418, 0.3314], ["La", "2a", 0.3319, 0, 0.6646], ["C", "4b", 0.1861, 0.2486, 0.8235], ["N", "4b", 0.1132, 0.3363, 0.7015], ["N", "4b", 0.2604, 0.1604, 0.9427], ["F", "2a", 0.4129, 0, 0.3367], ["F", "2a", 0.6592, 0, 0.0682], ["F", "2a", 0.924, 0, 0.5884], ["F", "4b", 0.061, 0.1383, 0.336]], "relaxed_in": "r²SCAN", "starting_structure": "a calculated one from the Materials Project"}, "values": {"barrier_eV": 0.74, "path_crosses_the_crystal": "along a", "hops_calculated_in_DFT": [{"between": "F1 and F4", "length_Å": 2.81, "direction": "in the ab plane", "saddle_above_the_lowest_form_eV": 0.62}, {"between": "F1 and F3", "length_Å": 2.92, "direction": "along [201]", "saddle_above_the_lowest_form_eV": 0.72}, {"between": "F3 and F4", "length_Å": 2.75, "direction": "along ⟨1 1 −2⟩", "saddle_above_the_lowest_form_eV": 0.74}], "energy_above_the_lowest_form_eV": {"F1": 0.0, "F3": 0.24, "F2": 0.25, "F4": 0.49}, "neighbours_of_the_moving_ion": {"at_the_limiting_saddle": "1 La at 2.30 Å and 1 Sr at 2.34 Å", "nearest_other_atom_there": "F at 2.57 Å", "nearest_La_there_had_they_not_moved": "2.12 Å", "nearest_La_when_it_is_on_its_lattice_site": "1 at 2.56 Å"}, "size_correction_in_the_barrier_eV": -0.02, "by_the_learned_potential_alone": {"barrier_eV": 0.73, "energies_along_the_limiting_hop_without_size_correction_eV": [0.28, 0.33, 0.58, 0.76, 0.67, 0.48, 0.38], "limiting_hop_bows_by_Å": 0.0}}, "ground_state": {"method": "r²SCAN", "program": "dft", "energy_above_hull_meV_per_atom": 0, "magnetic_order": "none"}, "notes_on_the_results": {"notes": ["As the potential relaxes it, without DFT, the vacancy is lowest at F1. It is 0.26 eV higher at F3, 0.28 eV higher at F2 and 0.40 eV higher at F4.", "For 2 of the other forms, DFT's energy is that of a structure which the potential relaxed and DFT didn't, since DFT's forces on it were already small.", "On the potential's vacancy and saddle, r²SCAN found forces of 0.10 eV/Å (rms). Relaxing them in r²SCAN moved atoms by up to 0.10 Å. That took 1 step for the vacancy and 1 step for the saddle.", "Of 24 candidate hops, the potential has a finished band for 16. With no correction for the cell's size, it has the limiting hop's top at 0.76 eV. The lowest hops that this calculation left to the potential are one from F1 to F2, of 2.92 Å along [1 0 −1], with its top at 0.84 eV; one from F2 to F4, of 2.83 Å, at 0.96 eV; one from F3 to F2, of 2.96 Å along [102], at 1.19 eV. Those with no finished band include one from F2 to F4, of 4.72 Å, whose roughly relaxed middle lies at 3.00 eV.", "By the potential alone, on structures that it relaxed and with its size corrections, joining hops into one network in the ab plane takes 1.4 eV more than its own easiest path.", "Joining hops into one network in all three directions takes 2.32 eV, by a calculation that rests partly on structures which only the potential relaxed.", "In the supercell the potential has 0.76 eV for the saddle that limits its own easiest path, and on the same structures, with no atom moved, a second potential, PET-OMat, has 0.79 eV."]}, "run_times": {"this_property": ["The learned potential PET-MAD, relaxations and nudged elastic bands for a vacancy's hops, then single points of the smaller cell in PET-OMat (74 atoms, at least 16 paths, minima and saddles relaxed again with 299 atoms): 32 min on 16 vCPUs (AMD EPYC).", "The learned potential PET-MAD, finite-difference Hessian to precondition DFT's steps, 7 runs (74 atoms): 95 s to 1.9 min each on 4 vCPUs (AMD EPYC), summing to 12 min.", "r²SCAN single point, 12 runs (74 atoms, 1 k-point, charged cell): 19 to 23 s each on 4 vCPUs (AMD EPYC), summing to 4.2 min.", "Together these used 9.6 vCPU-hours."]}}